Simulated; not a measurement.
{"fragment": "SiIOC(CH3)(CHC(CH3)(O))", "formula": "SiC5H7O2I", "face": "NiSi(010)", "about": "Part of a network of reactions for the thermal atomic layer deposition of NiSi on itself. The slab was cut from the crystal at rev-vdW-DF2's lattice (a = 5.156, b = 3.364, c = 5.600 Å), and is 6.7 Å thick, with its lowest 40% of atoms held and Ni and Si outermost. In rev-vdW-DF2 its surface energy is 16% above that of the lowest face that was tried, (111), at chemical potentials midway between those of the film's equilibria with its two neighbouring solids. In rev-vdW-DF2's tests of this slab with Cl, CO and an adatom, a finer k-mesh than the energies' moved an energy of adsorption by up to 0.01 eV (0.9%), a wider cell (where the site was the same) by 0.05 eV (3.9%), and more held layers by 0.03 eV (2.3%), where the percentages are of those energies' mean size. Large adsorbates in the wide cell also shift the top atoms sideways, by up to 0.5 Å, which those tests don't cover. ", "method": "Plane-wave PAW DFT. rev-vdW-DF2 made the structures and vibrations, from starts that learned potentials proposed, and r²SCAN+rVV10, optB88-vdW and RPBE are single points on those structures. optB88-vdW is close kin to rev-vdW-DF2, so their agreement shows little, and RPBE has no dispersion, so it binds large fragments too weakly. A star marks what is adsorbed. Each fragment is alone in its cell on a clean face, where a film that grows is crowded and rough. Energies are electronic, with no zero-point energy unless they say so. The slab is Ni40Si40, with its lowest 32 atoms held, in a cell of 1.16 nm² by 25 Å, with a dipole correction. Its k-mesh is 2×2 shifted for structures and 3×3 shifted for energies, which are extrapolated from a Gaussian smearing of 0.2 eV. Each energy had a search for lower electronic states. rev-vdW-DF2's also tested for a magnet, and the other methods have spin only where it found one. Free molecules and solids were relaxed in rev-vdW-DF2 too, in cells and meshes of their own, and each method has one cutoff for them and the slab. Atoms count as bonded within 1.22 times the sum of their covalent radii plus 0.1 Å, and hollows of different stacking aren't told apart. Wavenumbers are with the slab held still, so by the reduced mass the stretch of a bond to one of its atoms is too low, by up to about half where that atom is much the lighter.", "search": "The learned potential PET-MAD relaxed 112 starts, which were made by docking it at random sites. It then tried 96 changes to the lowest. Another learned potential relaxed 144 more starts. DFT relaxed 5 of the proposed structures.", "known_errors": ["Against 9 binding energies of H, O and small molecules on Ru, Rh and Ir, derived from measurements, the mean absolute error was 0.33 eV (29% of the mean size) in rev-vdW-DF2, 0.49 (43%) in r²SCAN+rVV10, 0.33 (29%) in optB88-vdW and 0.29 (25%) in RPBE. In rev-vdW-DF2, all of them were too strong. RPBE's error is mostly that of NH₃ and two alkanes, which it binds too weakly or not at all. In rev-vdW-DF2, 7 differences between them of over 0.2 eV (0.61 on average) were 25% off, and 100% had the right sign. So rev-vdW-DF2 missed our pass mark (0.2 eV and 25%, with differences under 50% off and 85% right in sign). Trends between faces are barely tested. No measured case had a halogen, a precursor or a large ligand, or was on Mo or a compound.", "A random 75 early fragments were searched again, about three times as hard and from another seed. In rev-vdW-DF2 that found a state over 0.1 eV lower (3% of a mean formation energy) in 6 of them, by at most 0.8 eV. The larger ones among them had had about 50 to 65 starts on PET-MAD, where later ones have 112."], "first_starts_that_became_something_else_on_PET-MAD": {"SiOC(CH3)(CHC(CH3)(O))* + I*": 25, "cyclo[C(CH3)CHC(CH3)OSiIO]*": 7, "cyclo[C(CH3)(CHC(CH3)(O))OSiI]*": 3, "cyclo[C(CH3)(CHC(CH3)(O))OSi]* + I*": 3, "others": 8}, "formation_energy_eV": {"reaction": "5 CH4(g) + 2 H2O(g) + SiH4(g) + HI(g) → SiIOC(CH3)(CHC(CH3)(O))* + 11 H2(g)", "rev-vdW-DF2": 0.91, "r²SCAN+rVV10": 1.12, "optB88-vdW": 0.86, "RPBE": 4.01, "range": "3.15 eV, 183% of their mean size (0.26 eV without RPBE)", "signs": "agree"}, "in_rev-vdW-DF2": {"bonded": "C to 1 Ni and 1 Si; O to 1 Si (×2); C to 1 Ni; C to 1 Si; Si to 2 Ni and 2 Si", "bonds_to_the_slab_Å": {"C5–Ni(s)": [2.14], "C5–Si(s)": [2.35], "O6–Si(s)": [1.71], "C7–Ni(s)": [2.16], "C9–Si(s)": [1.98], "O14–Si(s)": [1.82], "Si15–Ni(s)": [2.25, 2.62], "Si15–Si(s)": [2.39, 2.93]}, "own_bonds_Å": {"C1–C5": 1.5, "C5–O6": 1.42, "C5–C7": 1.4, "C7–C9": 1.51, "C9–C10": 1.52, "C9–O14": 1.54, "O14–Si15": 1.96, "Si15–I16": 2.51}, "bader_charge_e": -1.84, "bader_charges_e": {"C1": 0.04, "C5": 0.36, "O6": -1.3, "C7": -0.1, "C9": -0.21, "C10": 0.01, "O14": -1.34, "Si15": 0.95, "I16": -0.45}, "work_function_eV": {"clean": 5.01, "with_it": 4.61}, "d_band_centre_of_the_bonded_atoms_when_clean_eV": -1.77, "largest_move_of_a_slab_atom_Å": 0.25, "poses_and_their_eV_above_it_on_the_structures_mesh": [["C to 1 Ni and 1 Si; O to 1 Si (×2); C to 1 Ni; C to 1 Si; Si to 2 Ni and 2 Si", 0.0], ["C to 1 Si; O to 1 Si (×2); Si to 2 Ni and 1 Si", 0.37], ["C to 1 Si; O to 1 Si; C to 1 Ni (×2); Si to 2 Si; I to 1 Ni", 0.44], ["C to 1 Ni and 1 Si; O to 1 Si; C to 1 Si (×2); Si to 2 Ni and 1 Si", 0.44], ["O to 1 Si (×2); C to 1 Ni; C to 1 Si; Si to 1 Ni and 1 Si", 0.53]], "structure_Å": "C1 0.00 0.00 2.89; H2 -0.51 -0.23 3.84; H3 0.85 0.67 3.09; H4 0.38 -0.95 2.48; C5 -1.00 0.63 1.96; O6 -2.06 -0.23 1.60; C7 -1.18 2.01 1.84; H8 -0.47 2.64 2.39; C9 -2.55 2.62 1.67; C10 -3.34 2.39 2.96; H11 -2.82 2.82 3.83; H12 -4.35 2.81 2.90; H13 -3.44 1.30 3.09; O14 -2.35 4.14 1.50; Si15 -4.01 5.16 1.36; I16 -4.51 5.83 3.72; Si(s) -1.58 -0.50 -0.02; Ni(s) -0.07 1.27 0.14; Si(s) -3.64 2.18 0.08; Si(s) -1.49 4.61 -0.04; Si(s) -3.65 7.14 0.07; Ni(s) -5.86 6.29 -0.12; Ni(s) -5.20 3.85 -0.03"}, "run_times": ["a search for a fragment's poses with the learned potential PET-MAD (96 atoms): 700 s on 16 vCPUs (AMD EPYC).", "relaxations with a learned potential, and not DFT (96 atoms): 24 s on one shared H100.", "rev-vdW-DF2 relaxation of a slab, 6 runs (80 to 96 atoms): 40 to 241 s each on 16 vCPUs (AMD EPYC, Intel Xeon).", "rev-vdW-DF2 single point on a slab, with a search for lower electronic states, 3 runs (80 to 96 atoms): 38 to 637 s each on 16 vCPUs (Intel Xeon).", "r²SCAN+rVV10 single point on a slab, with a search for lower electronic states, 2 runs (80 to 96 atoms): 206 to 477 s each on 16 vCPUs (AMD EPYC, Intel Xeon).", "optB88-vdW single point on a slab, with a search for lower electronic states, 2 runs (80 to 96 atoms): 35 to 117 s each on 16 vCPUs (AMD EPYC, Intel Xeon).", "RPBE single point on a slab, with a search for lower electronic states, 2 runs (80 to 96 atoms): 28 to 162 s each on 16 vCPUs (AMD EPYC, Intel Xeon).", "rev-vdW-DF2 force constants of an adsorbate by finite differences in the DFT code, 3 runs (96 atoms): 354 to 721 s each on 16 vCPUs (AMD EPYC, Intel Xeon)."]}